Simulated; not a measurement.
{"formula": "CuZnAuF6", "space_group": "C2/c", "property": "orbital make-up of the electronic states", "method": {"name": "r²SCAN, with Löwdin's projections of the states", "program": "our DFT code", "known_error": "In our tests on 61 crystals, our DFT code and VASP agreed within 0.05 eV on a centre and 1 point on a share nine times in ten, but another choice of orbitals often changes a share by 10 to 60% of itself, and typically moves a centre by 0.1 eV, or by 0.3 for an early metal's d and 0.7 for a metal's p."}, "notes": ["Our DFT code projects the states on free atoms' orbitals, made orthogonal by Löwdin's method, and our own script averages over energy, so counts and shares are approximate.", "A shell's centre is the mean energy of the middle 80% of its filled states, over all its element's atoms, and its marks are the means around their 10% and 90% points. Its count includes its share of the bonds, so a formally empty shell has one too.", "What a shell has below the lowest energy that is counted, as in the 2s bands of N, O and F, is left out, so its count can be short.", "In our tests against measurement (in arXiv:1505.05245 and arXiv:2007.11150), r²SCAN put the d states of Zn and Cd 1.6 to 3.2 eV too high.", "Energies are from the valence-band top, and states are counted down to −12 eV, or −17 for Zn 3d. A shell may have gaps between its marks, so its centre is a mean and needn't be a level. Weight in a distant band can pull a mark far out, and the centre too.", "The shares of the highest filled and the lowest empty state are means over any states that are degenerate with them. Those within 0.3 eV can differ, since a flatter band nearby can outweigh that state.", "The rest of the states lies in shells that aren't named, such as most elements' outer s, or in no orbital, as between the atoms. Most metals' empty p shells aren't projected on, so their neighbours' counts and shares take in part of that weight.", "These states are calculated without spin–orbit coupling, which would split Au 5d.", "The remaining notes are on the crystal's structure and ground state.", "r²SCAN can choose the wrong magnetic order, or give one to a crystal that really has none."], "caution": "The crystal's structure or ground state is in some doubt; see the notes after the results.", "values": {"filled_shells": {"Cu 3d": {"electrons_per_atom": 9.1, "centre_eV": -1.82, "lower_mark_eV": -5.0, "upper_mark_eV": -0.4}, "Zn 3d": {"electrons_per_atom": 9.9, "centre_eV": -4.34, "lower_mark_eV": -5.9, "upper_mark_eV": -2.4}, "Au 5d": {"electrons_per_atom": 9.2, "centre_eV": -2.23, "lower_mark_eV": -5.5, "upper_mark_eV": -0.7}, "F 2p": {"electrons_per_atom": 5.7, "centre_eV": -4.18, "lower_mark_eV": -6.2, "upper_mark_eV": -1.6}}, "shares_within_0.3_eV_of_the_valence_band_top_percent": {"Cu 3d": 43, "F 2p": 28, "Au 5d": 24, "Zn 3d": 1, "the rest": 4}, "shares_within_0.3_eV_of_the_conduction_band_bottom_percent": {"Au 5d": 61, "F 2p": 29, "Cu 3d": 3, "Zn 3d": 1, "the rest": 6}, "shares_of_the_highest_filled_state_percent": {"Cu 3d": 57, "F 2p": 25, "Au 5d": 14, "Zn 3d": 1, "the rest": 4}, "shares_of_the_lowest_empty_state_percent": {"Au 5d": 64, "F 2p": 27, "Cu 3d": 2, "the rest": 7}}, "structure": {"cell": {"a": 5.656, "b": 8.712, "c": 9.724, "beta": 95.74}, "sites": [["Cu", "4e", 0, 0.3284, 0.25], ["Zn", "4e", 0, 0.6639, 0.25], ["Au", "4a", 0, 0, 0], ["F", "8f", 0.1078, 0.4883, 0.1415], ["F", "8f", 0.1301, 0.1796, 0.6275], ["F", "8f", 0.1527, 0.1737, 0.1471]], "relaxed_in": "r²SCAN", "starting_structure": "a calculated one from the Alexandria database"}, "ground_state": {"method": "r²SCAN", "program": "our DFT code", "energy_above_hull_meV_per_atom": 81, "magnetic_order": "antiferromagnetic"}, "notes_on_the_results": {"notes": ["The remaining notes are on the crystal's structure and ground state.", "The crystal's relaxation began in space group P-31c with 18 atoms in the primitive cell, and didn't keep that symmetry.", "Against the structure on which the magnetic orders were first compared, the lowest one's relaxation strains the crystal by up to 9.7% and shifts atoms by up to 0.33 Å.", "Without a U, the gap in r²SCAN of a compound with moments on an open d shell can be several times too narrow."]}, "run_times": {"this_property": ["Our DFT code, r²SCAN single point with density of states (36 atoms, 45 k-points, 420-point k-mesh for the density of states, spin-polarised): 3.2 min on 16 vCPUs (AMD EPYC)."]}}